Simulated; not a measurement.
{"formula": "CaY3Mg6", "space_group": "P2_1/m", "property": "magnetic moments under pressure", "method": {"name": "r²SCAN, from cells of slightly less and more volume with the shape and atoms relaxed, at 0 K", "program": "dft", "known_error": "In our tests of r²SCAN on three strongly magnetic metals, the net moment's fall with pressure was within 12% of the measured one in two of them, but three times too small in YFe₂, and in 29 crystals whose d ln m/d ln V was 1 or more, another meta-GGA found no magnetic order in half, and typically differed by a factor of two in the rest."}, "caution": "The crystal's structure or ground state is in some doubt; see the notes after the results.", "values": {"log_moment_slope_with_log_volume": 0.24, "hydrostatic_bulk_modulus_GPa": 38.5}, "structure": {"cell": {"a": 9.346, "b": 5.334, "c": 11.364, "beta": 105.72}, "sites": [["Ca", "2e", 0.0518, 0.25, 0.3941], ["Y", "2e", 0.2499, 0.25, 0.9964], ["Y", "2e", 0.4596, 0.25, 0.6053], ["Y", "2e", 0.6445, 0.25, 0.2009], ["Mg", "2e", 0.1513, 0.25, 0.701], ["Mg", "2e", 0.3421, 0.25, 0.2933], ["Mg", "2e", 0.5597, 0.25, 0.9009], ["Mg", "2e", 0.7496, 0.25, 0.504], ["Mg", "2e", 0.8542, 0.25, 0.8051], ["Mg", "2e", 0.95, 0.25, 0.0943]], "relaxed_in": "r²SCAN", "starting_structure": "a calculated one from the Alexandria database"}, "ground_state": {"method": "r²SCAN", "program": "dft", "energy_above_hull_meV_per_atom": 41, "magnetic_order": "ferromagnetic", "kind_of_order_is_decided_in_this_method": false}, "notes_on_the_results": {"notes": ["With 2% less and more volume (steps of 0.02 in ln V), and the shape and atoms relaxed, in the same magnetic order, the pressure changes by +0.80 and −0.74 GPa, which is a bulk modulus of 38.5 GPa. Each 1% of volume changes a by 0.33%, b by 0.32% and c by 0.34%, and the angles too.", "The integral of the spin density's size, which is 0.10 μB per atom, changes by −0.54% when squeezed and by +0.43% when stretched, so d ln m/d ln V is 0.24. The net moment changes by +0.001 and −0.003 μB per formula unit.", "The remaining notes are on the crystal's structure and ground state.", "The magnetic order is undecided, since the lowest states are too close to rank with confidence. DFT often gives a metal weak moments that the real one lacks, so this one's may not be real."]}, "run_times": {"this_property": ["r²SCAN relaxation in a fixed cell, 7 runs (20 atoms, 168 k-points, spin-polarised): from 28 s (1 step) to 3.1 min (4 steps) on 16 vCPUs, summing to 12 min."]}}